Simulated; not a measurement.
{"formula": "Li2FeCr(PO4)2", "space_group": "P2_1/m", "property": "orbital make-up of the electronic states", "method": {"name": "r²SCAN+U (U = 2.5 eV on Fe and 1 eV on Cr), with Löwdin's projections of the states", "program": "our DFT code", "known_error": "In our tests on eleven compounds of Cr to Ni, VASP's U, which acts on other orbitals than our DFT code's, gave the d states 1 to 9 points more of the valence edge, in one made the lowest empty state another band's, and moved the d states' centre up by up to 0.4 eV and the anion's p down by up to 0.6 in the five where those were compared, while another choice of orbitals often changes a share by 10 to 60% of itself."}, "notes": ["Our DFT code projects the states on free atoms' orbitals, made orthogonal by Löwdin's method, and our own script averages over energy, so counts and shares are approximate.", "A shell's centre is the mean energy of the middle 80% of its filled states, over all its element's atoms, and its marks are the means around their 10% and 90% points. Its count includes its share of the bonds, so a formally empty shell has one too.", "What a shell has below the lowest energy that is counted, as in the 2s bands of N, O and F, is left out, so its count can be short.", "Energies are from the valence-band top, and states are counted down to −12 eV. A shell may have gaps between its marks, so its centre is a mean and needn't be a level. Weight in a distant band can pull a mark far out, and the centre too.", "The U lowers the filled states of the shell that it acts on and raises the empty ones, so these figures depend on its size.", "The shares of the highest filled and the lowest empty state are means over any states that are degenerate with them. Those within 0.3 eV can differ, since a flatter band nearby can outweigh that state.", "The rest of the states lies in shells that aren't named, such as most elements' outer s, or in no orbital, as between the atoms. Most metals' empty p shells aren't projected on, so their neighbours' counts and shares take in part of that weight.", "The remaining notes are on the crystal's structure and ground state.", "In our tests on oxides, the gap in r²SCAN with a U missed measured ones by 0.5 eV on average, and was about as often too wide as too narrow.", "r²SCAN+U can choose the wrong magnetic order, or give one to a crystal that really has none."], "caution": "The crystal's structure or ground state is in some doubt; see the notes after the results.", "values": {"filled_shells": {"Fe 3d": {"electrons_per_atom": 6.2, "centre_eV": -4.49, "lower_mark_eV": -7.3, "upper_mark_eV": -1.5}, "Cr 3d": {"electrons_per_atom": 4.4, "centre_eV": -1.85, "lower_mark_eV": -6.1, "upper_mark_eV": -0.1}, "P 3p": {"electrons_per_atom": 1.1, "centre_eV": -8.09, "lower_mark_eV": -8.9, "upper_mark_eV": -5.7}, "O 2p": {"electrons_per_atom": 5.1, "centre_eV": -5.86, "lower_mark_eV": -9.0, "upper_mark_eV": -3.6}}, "shares_within_0.3_eV_of_the_valence_band_top_percent": {"Cr 3d": 78, "O 2p": 14, "P 3p": 1, "Fe 3d": 1, "the rest": 7}, "shares_within_0.3_eV_of_the_conduction_band_bottom_percent": {"Cr 3d": 69, "Fe 3d": 12, "O 2p": 10, "P 3p": 1, "the rest": 7}, "shares_of_the_highest_filled_state_percent": {"Cr 3d": 77, "O 2p": 16, "the rest": 7}, "shares_of_the_lowest_empty_state_percent": {"Cr 3d": 74, "O 2p": 9, "Fe 3d": 7, "P 3p": 2, "the rest": 9}}, "structure": {"cell": {"a": 4.71, "b": 5.876, "c": 10.687, "beta": 91.84}, "sites": [["Li", "2a", 0, 0, 0], ["Li", "2d", 0.5, 0, 0.5], ["Fe", "2e", 0.014, 0.25, 0.7204], ["Cr", "2e", 0.5161, 0.25, 0.2255], ["P", "2e", 0.5844, 0.25, 0.9005], ["P", "2e", 0.9232, 0.25, 0.4132], ["O", "2e", 0.2429, 0.25, 0.4194], ["O", "2e", 0.2602, 0.25, 0.8974], ["O", "2e", 0.7188, 0.25, 0.0329], ["O", "2e", 0.7878, 0.25, 0.5422], ["O", "4f", 0.2106, 0.5452, 0.6626], ["O", "4f", 0.2887, 0.54, 0.1688]], "relaxed_in": "r²SCAN+U (U = 2.5 eV on Fe and 1 eV on Cr)", "starting_structure": "a calculated one from the Materials Project"}, "ground_state": {"method": "r²SCAN+U", "program": "our DFT code", "energy_above_hull_meV_per_atom": 43, "magnetic_order": "antiferromagnetic"}, "notes_on_the_results": {"notes": ["The remaining notes are on the crystal's structure and ground state.", "The lowest calculated mixture of competing phases rests on the fitted energy of Fe, with which that metal's compounds are usually off by 0.1 eV for each of its atoms, and seldom by over 0.3. Alloys and other metal-rich compounds of Fe are left out in r²SCAN+U, and one of them might lower the mixture.", "The electrons with a U may settle in several states, and this is the lowest that a search found in this cell."]}, "run_times": {"this_property": ["Our DFT code, r²SCAN+U single point with density of states (28 atoms, 90 k-points, 720-point k-mesh for the density of states, spin-polarised): 4.0 min on 16 vCPUs (AMD EPYC)."]}}